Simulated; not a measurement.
{"material": "amorphous SiO₂/largely crystalline HfO₂ with an oxide layer of 75% V and 25% Sn", "family": "dipole layers between amorphous silica and largely crystalline hafnia", "design": {"dopant": "Sn", "codopant": "V", "share": 75}, "added_cations_1e14_per_cm2": {"Sn": 1.81, "V": 5.44}, "method": "Learned potentials made this structure. NEP89 quenched the two films, and PET-MAD relaxed them, and then, with every mass set to 25 u, melted the middle of the stack at 5000 K, held it at 3200 K for 4.5 ps, cooled it to 1400 K in 9 ps and then to 100 K, and relaxed it. r²SCAN at 500 eV (PAW, Γ point, dipole correction) then relaxed it for up to 12 steps, towards 0.12 eV/Å. Atoms tagged 0 stayed where the potentials put them, and those tagged 2 moved as one body. The undoped stacks' and crystalline oxides' values were calculated beforehand in the DFT code, with the same PAW files. A threshold shift is the vacuum step of a blank, which is the same stack with a layer of HfO₂, less this stack's.", "check_against_measurements": "This method missed its check: for six elements, differences between mean shifts were 0.32 V off, where 0.25 was allowed and predicting no change gives 0.44. That supports a large change's direction, and not its size. The other quantities are unchecked. No measured shift was compared for Sn. No measured shift was compared for V.", "limits": "There is no silicon channel, gate metal or fixed charge, and the layer was put at the interface by hand. The potentials have no explicit long-range electrostatics. PET-MAD's energies favour large dipoles more than r²SCAN's do, so it probably exaggerates differences between layers. The slab's free faces can set its gap. The melt's height is fixed by an assumed volume for each oxide, which the added thickness mostly repeats.", "note": "This is one small glass. Its step scatters from glass to glass by 0.6 to 1.2 V, depending on the layer, so only the mean of many is a prediction. A state's shares are as the DFT code divides it among the atoms, and another division would give other shares.", "zero_of_the_shifts": "The blank only adds HfO₂ to HfO₂, which should shift nothing, yet its vacuum step lies 0.26 ± 0.05 V from that of the stack with no layer, for an unknown cause. So the zero of these shifts is unsure by about that much, and those from the blank were mostly more negative than the measured ones. This layer's mean shift is negative from the blank and positive from the stack with no layer, so the calculation doesn't show which way it moves a threshold.", "threshold_shift_of_all_cells_V": {"mean": -0.144, "standard_error": 0.078, "cells": 119, "mean_from_the_stack_with_no_layer": 0.134}, "r2SCAN": {"vacuum_step_hafnia_less_silica_eV": -1.293, "slab_gap_eV": 1.871, "highest_filled_state_shares": {"O": 0.96, "Si": 0.0, "Hf": 0.04, "Sn": 0.0, "V": 0.0}, "lowest_empty_state_shares": {"O": 0.24, "Si": 0.01, "Hf": 0.01, "Sn": 0.0, "V": 0.74}, "threshold_shift_V": -0.536, "largest_force_left_eV_per_angstrom": 0.076, "dopants": {"Sn": {"effective_coordination_number": 4.82, "oxygen_bond_angstrom": 2.004, "share_of_its_oxygens_on_Si": 0.38, "share_of_its_oxygens_on_Hf": 0.38}, "V": {"effective_coordination_number": 3.91, "oxygen_bond_angstrom": 1.719, "share_of_its_oxygens_on_Si": 0.17, "share_of_its_oxygens_on_Hf": 0.61}}, "Si_O_Si_bridges": 42, "oxygens_on_one_Si": 12, "O_O_bonds": 0}, "structure_from_the_learned_potentials": {"cell_angstrom": [10.5, 10.5, 30.0], "elements": "O O Si O O Si O O O O Si Si O Si O O Si Si Si O Si O O O Si Si O O O O Si Si O O O O Si O O O O O Si O Si Si O Si O O O O Si O O O O O O O O Si O Si Si Si O O Si O O O O O Hf O O O O O O Hf Hf Hf Hf O Hf Hf O O O O O O O Hf O Hf O O O O O O Hf O Hf Hf O O Hf O Hf O O O O O Hf Hf Hf O O Hf O O O Hf O O O Hf Hf O O Hf O O O O Hf Hf O O Sn V O O O O V O O O O O O O Sn O O V V O V O O O O O V", "tags": "100111001101111001110010100101000110100000010100001100010110011111110101211221212111122111112222212112211222112221221111111122221112212212112222111111111111111111111111111", "positions_angstrom": [[10.387, 5.209, 11.266], [4.109, 6.675, 7.494], [1.584, 4.051, 8.017], [9.768, 0.136, 12.137], [8.032, 6.222, 10.451], [0.693, 3.839, 10.932], [2.352, 7.379, 5.741], [8.678, 5.124, 7.634], [3.272, 1.896, 10.288], [8.174, 3.775, 9.564], [1.629, 8.667, 6.461], [9.169, 6.255, 11.629], [1.322, 9.068, 12.549], [1.838, 8.808, 9.637], [6.347, 9.82, 12.276], [1.655, 8.47, 8.088], [7.398, 9.168, 8.55], [2.332, 7.82, 12.206], [6.791, 0.15, 10.983], [5.098, 5.358, 13.63], [3.836, 0.393, 6.319], [2.869, 3.189, 7.549], [1.664, 6.619, 13.166], [0.127, 3.354, 7.853], [5.626, 4.077, 12.701], [7.943, 5.652, 6.27], [7.91, 9.407, 5.45], [0.428, 9.458, 10.12], [6.96, 10.434, 7.63], [2.1, 7.509, 10.61], [5.672, 6.67, 7.914], [6.789, 10.482, 6.009], [5.194, 10.15, 5.769], [3.089, 9.803, 9.896], [3.899, 8.078, 12.398], [5.534, 3.272, 6.675], [10.446, 9.253, 11.663], [0.074, 8.82, 5.973], [6.182, 8.06, 8.61], [6.534, 6.389, 6.582], [7.602, 4.289, 5.398], [2.514, 9.981, 6.067], [3.943, 3.288, 6.32], [5.472, 0.556, 10.122], [9.007, 8.393, 6.176], [7.396, 8.303, 18.594], [3.984, 0.674, 7.924], [2.973, 6.073, 6.488], [8.116, 2.613, 7.301], [3.692, 1.853, 5.565], [10.211, 2.513, 10.792], [1.594, 4.2, 9.627], [9.042, 3.619, 8.149], [3.614, 4.779, 5.666], [7.008, 1.477, 5.365], [6.249, 4.49, 11.277], [8.846, 6.849, 5.623], [4.361, 3.146, 12.421], [8.022, 9.682, 14.615], [8.65, 8.45, 7.774], [5.913, 5.393, 8.882], [3.964, 0.616, 9.544], [7.72, 1.445, 11.322], [9.254, 1.672, 11.857], [3.078, 2.386, 11.83], [7.095, 4.963, 9.985], [9.636, 7.824, 11.797], [9.308, 2.582, 13.195], [7.038, 2.917, 6.135], [7.714, 9.68, 10.031], [1.665, 5.462, 7.239], [2.872, 1.036, 12.715], [0.527, 6.004, 24.629], [1.538, 5.868, 20.417], [0.284, 1.06, 20.041], [8.167, 7.745, 22.62], [5.447, 0.749, 22.815], [7.687, 8.304, 16.955], [8.212, 2.493, 24.574], [1.864, 10.357, 20.188], [0.522, 2.504, 24.634], [3.484, 7.947, 16.716], [2.733, 7.667, 20.447], [2.664, 2.614, 17.888], [8.446, 4.04, 14.2], [0.52, 9.506, 24.635], [6.92, 4.244, 24.202], [5.154, 5.666, 18.938], [9.578, 10.07, 20.945], [1.906, 6.682, 15.83], [6.496, 4.997, 20.184], [9.453, 5.772, 20.864], [8.168, 4.242, 22.616], [8.212, 9.49, 24.58], [5.447, 4.249, 22.812], [1.669, 7.755, 24.206], [0.197, 0.752, 22.818], [3.576, 0.665, 20.48], [2.917, 7.76, 22.619], [7.176, 2.448, 19.57], [8.621, 3.394, 16.222], [8.167, 0.741, 22.622], [5.447, 7.752, 22.814], [1.699, 2.669, 19.816], [2.718, 4.272, 20.586], [0.195, 7.754, 22.819], [4.332, 2.5, 23.101], [6.918, 7.745, 24.205], [1.78, 9.114, 17.08], [9.229, 0.987, 18.862], [1.667, 0.754, 24.209], [8.217, 5.989, 24.575], [9.583, 2.499, 23.103], [4.127, 1.17, 18.568], [5.771, 2.498, 24.629], [2.963, 9.506, 24.579], [6.255, 4.072, 17.675], [9.454, 2.439, 21.026], [8.183, 4.136, 20.514], [10.138, 4.511, 17.036], [5.157, 0.654, 16.836], [4.076, 2.569, 21.058], [3.456, 7.281, 18.628], [7.971, 0.597, 20.309], [2.918, 4.252, 22.616], [2.968, 6.004, 24.57], [2.965, 2.507, 24.578], [9.585, 5.998, 23.103], [10.081, 7.847, 14.93], [8.934, 3.998, 18.604], [4.077, 5.98, 20.823], [9.581, 9.501, 23.106], [6.916, 0.744, 24.206], [4.169, 9.328, 20.962], [5.774, 5.998, 24.626], [4.335, 6.001, 23.097], [4.7, 6.246, 16.447], [0.197, 4.249, 22.818], [1.299, 3.62, 16.938], [3.596, 4.222, 18.72], [1.672, 4.252, 24.204], [4.33, 9.502, 23.104], [5.77, 9.497, 24.632], [2.918, 0.758, 22.622], [2.995, 0.59, 14.586], [0.76, 6.579, 14.666], [8.564, 5.651, 12.998], [1.815, 3.389, 12.024], [3.298, 9.07, 14.814], [6.697, 3.365, 13.652], [5.765, 6.166, 15.039], [10.311, 5.149, 15.044], [1.156, 1.096, 17.953], [0.797, 8.117, 19.896], [7.228, 5.531, 15.411], [0.027, 6.197, 18.068], [6.931, 1.493, 17.07], [6.219, 7.262, 18.739], [5.062, 9.173, 13.572], [4.861, 9.283, 17.091], [6.028, 7.789, 14.594], [0.794, 10.423, 16.768], [7.466, 2.966, 17.802], [5.073, 0.399, 14.706], [10.24, 6.841, 19.628], [9.628, 10.008, 16.716], [1.113, 0.585, 15.236], [7.011, 9.728, 19.25], [8.782, 7.749, 19.26], [3.505, 1.779, 16.174], [8.777, 8.848, 15.711]]}, "structure_after_r2SCAN": {"cell_angstrom": [10.5, 10.5, 30.0], "elements": "O O Si O O Si O O O O Si Si O Si O O Si Si Si O Si O O O Si Si O O O O Si Si O O O O Si O O O O O Si O Si Si O Si O O O O Si O O O O O O O O Si O Si Si Si O O Si O O O O O Hf O O O O O O Hf Hf Hf Hf O Hf Hf O O O O O O O Hf O Hf O O O O O O Hf O Hf Hf O O Hf O Hf O O O O O Hf Hf Hf O O Hf O O O Hf O O O Hf Hf O O Hf O O O O Hf Hf O O Sn V O O O O V O O O O O O O Sn O O V V O V O O O O O V", "tags": "100111001101111001110010100101000110100000010100001100010110011111110101211221212111122111112222212112211222112221221111111122221112212212112222111111111111111111111111111", "positions_angstrom": [[10.416, 5.168, 11.251], [4.109, 6.675, 7.494], [1.584, 4.051, 8.017], [9.842, 0.081, 12.163], [8.031, 6.191, 10.484], [0.745, 3.808, 10.935], [2.352, 7.379, 5.741], [8.678, 5.124, 7.634], [3.286, 1.842, 10.304], [8.193, 3.764, 9.566], [1.629, 8.667, 6.461], [9.2, 6.21, 11.632], [1.395, 8.986, 12.558], [1.901, 8.782, 9.632], [6.396, 9.789, 12.238], [1.655, 8.47, 8.088], [7.398, 9.168, 8.55], [2.415, 7.757, 12.18], [6.845, 0.147, 10.97], [5.174, 5.264, 13.591], [3.836, 0.393, 6.319], [2.869, 3.189, 7.549], [1.76, 6.542, 13.128], [0.127, 3.354, 7.853], [5.696, 3.97, 12.683], [7.943, 5.652, 6.27], [7.91, 9.407, 5.45], [0.508, 9.435, 10.151], [6.96, 10.434, 7.63], [2.174, 7.47, 10.584], [5.672, 6.67, 7.914], [6.789, 10.482, 6.009], [5.194, 10.15, 5.769], [3.173, 9.749, 9.89], [3.978, 8.009, 12.399], [5.534, 3.272, 6.675], [10.514, 9.196, 11.68], [0.074, 8.82, 5.973], [6.182, 8.06, 8.61], [6.534, 6.389, 6.582], [7.602, 4.289, 5.398], [2.514, 9.981, 6.067], [3.943, 3.288, 6.32], [5.525, 0.574, 10.114], [9.007, 8.393, 6.176], [7.689, 8.219, 18.559], [3.984, 0.674, 7.924], [2.973, 6.073, 6.488], [8.116, 2.613, 7.301], [3.692, 1.853, 5.565], [10.286, 2.464, 10.804], [1.622, 4.185, 9.624], [9.042, 3.619, 8.149], [3.614, 4.779, 5.666], [7.008, 1.477, 5.365], [6.248, 4.411, 11.245], [8.846, 6.849, 5.623], [4.44, 3.006, 12.458], [8.114, 9.743, 14.634], [8.65, 8.45, 7.774], [5.913, 5.393, 8.882], [4.01, 0.59, 9.541], [7.8, 1.413, 11.343], [9.338, 1.619, 11.875], [3.114, 2.335, 11.845], [7.099, 4.942, 9.979], [9.685, 7.776, 11.792], [9.417, 2.528, 13.213], [7.038, 2.917, 6.135], [7.761, 9.682, 10.015], [1.665, 5.462, 7.239], [2.852, 1.007, 12.748], [0.89, 5.96, 24.619], [1.86, 5.86, 20.469], [0.624, 0.989, 20.051], [8.53, 7.702, 22.611], [5.81, 0.706, 22.806], [7.912, 8.256, 16.911], [8.575, 2.45, 24.565], [2.224, 10.294, 20.198], [0.885, 2.461, 24.624], [3.653, 7.919, 16.738], [3.026, 7.658, 20.456], [2.938, 2.594, 17.888], [8.538, 3.982, 14.205], [0.883, 9.463, 24.626], [7.282, 4.201, 24.192], [5.465, 5.597, 19.022], [9.919, 10.001, 20.942], [2.024, 6.705, 15.794], [6.835, 4.938, 20.215], [9.786, 5.71, 20.839], [8.53, 4.199, 22.607], [8.575, 9.447, 24.571], [5.81, 4.206, 22.802], [2.032, 7.712, 24.197], [0.56, 0.708, 22.808], [3.933, 0.621, 20.466], [3.28, 7.718, 22.61], [7.498, 2.371, 19.591], [8.823, 3.344, 16.217], [8.53, 0.698, 22.612], [5.81, 7.709, 22.804], [1.998, 2.641, 19.819], [3.01, 4.234, 20.596], [0.558, 7.711, 22.81], [4.694, 2.457, 23.092], [7.281, 7.702, 24.195], [1.94, 9.065, 17.104], [9.566, 0.904, 18.871], [2.03, 0.711, 24.2], [8.58, 5.946, 24.566], [9.946, 2.456, 23.094], [4.412, 1.149, 18.531], [6.134, 2.454, 24.619], [3.326, 9.463, 24.57], [6.506, 4.009, 17.713], [9.801, 2.381, 21.012], [8.525, 4.064, 20.511], [10.393, 4.432, 17.0], [5.388, 0.608, 16.78], [4.401, 2.535, 21.04], [3.732, 7.262, 18.64], [8.311, 0.512, 20.312], [3.281, 4.209, 22.606], [3.331, 5.961, 24.561], [3.328, 2.464, 24.568], [9.948, 5.955, 23.093], [10.213, 7.858, 14.857], [9.204, 3.933, 18.577], [4.406, 5.94, 20.825], [9.944, 9.458, 23.097], [7.279, 0.701, 24.197], [4.539, 9.298, 20.949], [6.137, 5.955, 24.616], [4.698, 5.958, 23.088], [4.81, 6.256, 16.297], [0.56, 4.206, 22.808], [1.539, 3.52, 16.892], [3.869, 4.205, 18.715], [2.035, 4.209, 24.195], [4.693, 9.458, 23.095], [6.132, 9.454, 24.623], [3.281, 0.715, 22.613], [3.181, 0.562, 14.591], [0.878, 6.57, 14.638], [8.636, 5.594, 13.014], [1.892, 3.393, 12.019], [3.458, 9.034, 14.819], [6.807, 3.289, 13.613], [5.89, 6.111, 14.942], [10.45, 5.136, 15.039], [1.466, 1.04, 17.981], [1.106, 8.078, 19.853], [7.294, 5.4, 15.397], [0.388, 6.055, 18.093], [7.165, 1.435, 17.083], [6.496, 7.186, 18.681], [5.178, 9.088, 13.554], [5.057, 9.246, 17.052], [6.264, 7.706, 14.439], [0.972, 10.393, 16.811], [7.718, 2.906, 17.81], [5.24, 0.345, 14.659], [10.567, 6.775, 19.61], [9.794, 10.021, 16.68], [1.319, 0.537, 15.287], [7.346, 9.638, 19.252], [9.088, 7.639, 19.174], [3.73, 1.743, 16.157], [8.94, 8.88, 15.661]]}, "run_times": ["melt and quench of 2 cells with the learned potential PET-MAD, 64 runs (171 atoms): 2,137 to 6,844 s each on 4 vCPUs (AMD EPYC, Intel Xeon).", "r²SCAN relaxation, 128 runs (171 atoms): 112 to 1,856 s each on 16 vCPUs (AMD EPYC, Intel Xeon).", "HSE06 single point, 4 runs (171 atoms): 634 to 1,281 s each on 16 vCPUs (AMD EPYC, Intel Xeon)."]}